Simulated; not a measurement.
{"fragment": "CO", "formula": "CO", "face": "RuAl(110)", "about": "Part of a network of reactions for the thermal atomic layer deposition of RuAl on itself. The slab was cut from the crystal at rev-vdW-DF2's lattice (a = 2.993 Å), and is 6.3 Å thick, with its lowest 50% of atoms held and Al and Ru outermost. In rev-vdW-DF2 its surface energy is 42% above that of the lowest face that was tried, (100), at chemical potentials midway between those of the film's equilibria with its two neighbouring solids. In rev-vdW-DF2's tests of this slab with Cl, CO and an adatom, a finer k-mesh than the energies' moved an energy of adsorption by up to 0.007 eV (0.4%), a wider cell (where the site was the same) by 0.01 eV (0.6%), and more held layers by 0.05 eV (2.7%), where the percentages are of those energies' mean size. The clean slab has no moment in rev-vdW-DF2, but r²SCAN+rVV10 has a magnetic state that is 1 meV an atom lower, which isn't used.", "method": "Plane-wave PAW DFT. rev-vdW-DF2 made the structures and vibrations, from starts that learned potentials proposed, and r²SCAN+rVV10, optB88-vdW and RPBE are single points on those structures. optB88-vdW is close kin to rev-vdW-DF2, so their agreement shows little, and RPBE has no dispersion, so it binds large fragments too weakly. A star marks what is adsorbed. Each fragment is alone in its cell on a clean face, where a film that grows is crowded and rough. Energies are electronic, with no zero-point energy unless they say so. The slab is Al32Ru32, with its lowest 32 atoms held, in a cell of 1.01 nm² by 22.5 Å, with a dipole correction. Its k-mesh is 2×2 shifted for structures and 3×3 for energies, which are extrapolated from a Gaussian smearing of 0.2 eV. Each energy had a search for lower electronic states. rev-vdW-DF2's also tested for a magnet, and the other methods have spin only where it found one. Free molecules and solids were relaxed in rev-vdW-DF2 too, in cells and meshes of their own, and each method has one cutoff for them and the slab. Atoms count as bonded within 1.22 times the sum of their covalent radii plus 0.1 Å, and hollows of different stacking aren't told apart. Wavenumbers are with the slab held still, so by the reduced mass the stretch of a bond to one of its atoms is too low, by up to about half where that atom is much the lighter.", "search": "The learned potential PET-MAD relaxed 40 starts, which were made by docking it at random sites. It then tried 16 changes to the lowest. Another learned potential relaxed 48 more starts. DFT relaxed 2 of the proposed structures.", "known_errors": ["Against 9 binding energies of H, O and small molecules on Ru, Rh and Ir, derived from measurements, the mean absolute error was 0.33 eV (29% of the mean size) in rev-vdW-DF2, 0.49 (43%) in r²SCAN+rVV10, 0.33 (29%) in optB88-vdW and 0.29 (25%) in RPBE. In rev-vdW-DF2, all of them were too strong. RPBE's error is mostly that of NH₃ and two alkanes, which it binds too weakly or not at all. In rev-vdW-DF2, 7 differences between them of over 0.2 eV (0.61 on average) were 25% off, and 100% had the right sign. So rev-vdW-DF2 missed our pass mark (0.2 eV and 25%, with differences under 50% off and 85% right in sign). Trends between faces are barely tested. No measured case had a halogen, a precursor or a large ligand, or was on Mo or a compound.", "A random 75 early fragments were searched again, about three times as hard and from another seed. In rev-vdW-DF2 that found a state over 0.1 eV lower (3% of a mean formation energy) in 6 of them, by at most 0.8 eV. The larger ones among them had had about 50 to 65 starts on PET-MAD, where later ones have 112."], "adsorption_energy_eV": {"reaction": "CO(g) → CO*", "rev-vdW-DF2": -2.26, "r²SCAN+rVV10": -2.42, "optB88-vdW": -2.2, "RPBE": -1.9, "range": "0.52 eV, 24% of their mean size (0.22 eV without RPBE)", "signs": "agree"}, "formation_energy_eV": {"reaction": "CH4(g) + H2O(g) → CO* + 3 H2(g)", "rev-vdW-DF2": 0.49, "r²SCAN+rVV10": 0.65, "optB88-vdW": 0.43, "RPBE": 0.82, "range": "0.39 eV, 65% of their mean size (0.22 eV without RPBE)", "signs": "agree"}, "desorption": {"about": "Whole, by detailed balance with an ideal gas, assuming that every collision sticks with no barrier, on 15 sites a nm². It may react sooner. The adsorbate's atoms vibrate harmonically on a rigid slab, with imaginary modes and those under 50 cm⁻¹ raised to that, which understates the entropy of what is loosely bound.", "°C": [200, 300, 400], "rev-vdW-DF2_zero_point_change_on_adsorbing_eV": 0.07, "free_energy_of_adsorption_at_10_Pa_eV": {"rev-vdW-DF2": [-1.12, -0.89, -0.67], "r²SCAN+rVV10": [-1.28, -1.05, -0.83], "optB88-vdW": [-1.06, -0.83, -0.61], "RPBE": [-0.75, -0.53, -0.3]}, "log10_rate_constant_per_s": {"rev-vdW-DF2": [-7.7, -3.7, -0.9], "r²SCAN+rVV10": [-9.4, -5.1, -2.1], "optB88-vdW": [-7.1, -3.2, -0.5], "RPBE": [-3.9, -0.5, 1.8], "range": [5.5, 4.6, 3.9], "range_without_RPBE": [2.3, 1.9, 1.6]}}, "in_rev-vdW-DF2": {"bonded": "C to 1 Ru", "bonds_to_the_slab_Å": {"C1–Ru(s)": [1.88]}, "own_bonds_Å": {"C1–O2": 1.16}, "bader_charge_e": -0.28, "bader_charges_e": {"C1": 0.84, "O2": -1.12}, "work_function_eV": {"clean": 4.91, "with_it": 5.21}, "d_band_centre_of_the_bonded_atoms_when_clean_eV": -0.83, "largest_move_of_a_slab_atom_Å": 0.15, "wavenumbers_cm-1": "38 52 383 423 433 1945", "poses_and_their_eV_above_it_on_the_structures_mesh": [["C to 1 Ru", 0.0], ["C to 2 Ru", 0.09]], "structure_Å": "C1 0.00 0.00 2.00; O2 0.01 0.01 3.16; Ru(s) -0.01 -0.01 0.12"}, "run_times": ["a search for a fragment's poses with the learned potential PET-MAD (66 atoms): 225 s on 16 vCPUs (Intel Xeon).", "relaxations with a learned potential, and not DFT (66 atoms): 10 s on one shared H100.", "rev-vdW-DF2 relaxation of a slab, 3 runs (64 to 66 atoms): 22 to 50 s each on 16 vCPUs (AMD EPYC).", "rev-vdW-DF2 single point on a slab, with a search for lower electronic states, 4 runs (64 to 66 atoms): 40 to 566 s each on 16 vCPUs (AMD EPYC, Intel Xeon).", "r²SCAN+rVV10 single point on a slab, with a search for lower electronic states, 2 runs (64 to 66 atoms): 60 to 71 s each on 16 vCPUs (AMD EPYC).", "optB88-vdW single point on a slab, with a search for lower electronic states, 2 runs (64 to 66 atoms): 61 to 70 s each on 16 vCPUs (Intel Xeon).", "RPBE single point on a slab, with a search for lower electronic states, 2 runs (64 to 66 atoms): 22 to 57 s each on 16 vCPUs (Intel Xeon).", "rev-vdW-DF2 force constants of an adsorbate by finite differences in the DFT code (66 atoms): 151 s on 16 vCPUs (AMD EPYC)."]}